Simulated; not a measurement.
{"formula": "Sr(ClO2)2", "space_group": "Ccce", "property": "spin–orbit splittings at the band edges", "method": {"name": "r²SCAN with spin–orbit coupling", "program": "dft", "known_error": "In our tests on 11 semiconductors with no atom heavier than tellurium, r²SCAN's split-off energies were typically 5% under the measured ones (in Carrier and Wei, arXiv:cond-mat/0403409), while its gaps are usually too narrow, and its spin splittings have had only one test against measurement (Sakano et al., arXiv:1205.3005)."}, "notes": ["The bands, and so the gap, were made self-consistent with spin–orbit coupling, with no atom moved.", "The crystal has an inversion, which with time reversal keeps every level twofold, so no band's spins are split.", "Coordinates of k are in the reciprocal axes of the conventional cell.", "The remaining notes are on the crystal's structure and ground state.", "The gap in r²SCAN+rVV10 is typically 20 to 30% too narrow, by our tests."], "structure": {"origin_choice": 2, "cell": {"a": 5.951, "b": 12.259, "c": 5.904}, "sites": [["Sr", "4a", 0, 0.25, 0.25], ["Cl", "8f", 0, 0.5713, 0.25], ["O", "16i", 0.1566, 0.1441, 0.5975]], "relaxed_in": "r²SCAN+rVV10", "starting_structure": "a measured one from the Crystallography Open Database"}, "values": {"r²SCAN_gap_without_the_coupling_eV": 2.71, "r²SCAN_gap_with_the_coupling_eV": 2.71, "valence_top_at": "near k = (0, 0, 0.25)", "conduction_bottom_at": "zone-boundary point k = (0, 1, 0)", "valence_spin_splitting_meV": 0, "valence_spin_splitting_coefficient_α_eV_Å": 0, "conduction_spin_splitting_meV": 0, "conduction_spin_splitting_coefficient_α_eV_Å": 0}, "ground_state": {"method": "r²SCAN+rVV10", "program": "dft", "energy_above_hull_meV_per_atom": 278, "magnetic_order": "none"}, "notes_on_the_results": {"notes": ["Without the coupling, neither edge is a threefold level that lies clear of the other bands, so no split-off energy is given.", "The remaining notes are on the crystal's structure and ground state.", "Its volume ends 6% smaller than in the measured structure from which it began. The calculation leaves out thermal and zero-point expansion."]}, "run_times": {"this_property": ["r²SCAN single point, 2 runs (14 atoms): 9 s (48 k-points) and 13 s (200 k-points) on 4 vCPUs (AMD EPYC).", "r²SCAN single point with band energies, 2 runs (14 atoms, 48 k-points): 8 s (bands at 16 k-points) and 9 s (bands at 59 k-points) on 4 vCPUs (AMD EPYC).", "r²SCAN+SOC single point with band energies (14 atoms, 48 k-points, with a search for the band edges over many further k-points): 12 s on 16 vCPUs (AMD EPYC).", "Together these used 5.8 vCPU-minutes."]}}